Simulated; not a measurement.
{"material": "amorphous SiO₂/largely crystalline HfO₂ with an oxide layer of 50% Mg and 50% U", "family": "dipole layers between amorphous silica and largely crystalline hafnia", "design": {"dopant": "U", "codopant": "Mg", "share": 50}, "added_cations_1e14_per_cm2": {"Mg": 3.63, "U": 3.63}, "method": "Learned potentials made this structure. NEP89 quenched the two films, and PET-MAD relaxed them, and then, with every mass set to 25 u, melted the middle of the stack at 5000 K, held it at 3200 K for 4.5 ps, cooled it to 1400 K in 9 ps and then to 100 K, and relaxed it. r²SCAN at 500 eV (PAW, Γ point, dipole correction) then relaxed it for up to 12 steps, towards 0.12 eV/Å. Atoms tagged 0 stayed where the potentials put them, and those tagged 2 moved as one body. The undoped stacks' and crystalline oxides' values were calculated beforehand in the DFT code, with the same PAW files. A threshold shift is the vacuum step of a blank, which is the same stack with a layer of HfO₂, less this stack's.", "check_against_measurements": "This method missed its check: for six elements, differences between mean shifts were 0.32 V off, where 0.25 was allowed and predicting no change gives 0.44. That supports a large change's direction, and not its size. The other quantities are unchecked. No measured shift was compared for U.", "limits": "There is no silicon channel, gate metal or fixed charge, and the layer was put at the interface by hand. The potentials have no explicit long-range electrostatics. PET-MAD's energies favour large dipoles more than r²SCAN's do, so it probably exaggerates differences between layers. The slab's free faces can set its gap. The melt's height is fixed by an assumed volume for each oxide, which the added thickness mostly repeats.", "note": "This is one small glass. Its step scatters from glass to glass by 0.6 to 1.2 V, depending on the layer, so only the mean of many is a prediction. A state's shares are as the DFT code divides it among the atoms, and another division would give other shares.", "zero_of_the_shifts": "The blank only adds HfO₂ to HfO₂, which should shift nothing, yet its vacuum step lies 0.26 ± 0.05 V from that of the stack with no layer, for an unknown cause. So the zero of these shifts is unsure by about that much, and those from the blank were mostly more negative than the measured ones.", "threshold_shift_of_all_cells_V": {"mean": -0.366, "standard_error": 0.068, "cells": 126, "mean_from_the_stack_with_no_layer": -0.092}, "r2SCAN": {"vacuum_step_hafnia_less_silica_eV": -0.857, "slab_gap_eV": 1.156, "highest_filled_state_shares": {"O": 0.95, "Si": 0.0, "Hf": 0.04, "Mg": 0.0, "U": 0.0}, "lowest_empty_state_shares": {"O": 0.09, "Si": 0.0, "Hf": 0.0, "Mg": 0.0, "U": 0.9}, "threshold_shift_V": -0.714, "largest_force_left_eV_per_angstrom": 0.1, "dopants": {"Mg": {"effective_coordination_number": 3.92, "oxygen_bond_angstrom": 2.012, "share_of_its_oxygens_on_Si": 0.25, "share_of_its_oxygens_on_Hf": 0.75}, "U": {"effective_coordination_number": 4.16, "oxygen_bond_angstrom": 1.996, "share_of_its_oxygens_on_Si": 0.19, "share_of_its_oxygens_on_Hf": 0.56}}, "Si_O_Si_bridges": 42, "oxygens_on_one_Si": 12, "O_O_bonds": 0}, "structure_from_the_learned_potentials": {"cell_angstrom": [10.5, 10.5, 29.0], "elements": "O Si Si O O Si Si O O Si O O O O O O Si Si O O O O O Si O O O O O Si O O Si Si Si O O O O O Si O Si O O Si O Si O O O O O O Si Si Si O Si O Si O O O O O Si Si Si O O O O O O O Hf O O Hf Hf O Hf O Hf O O Hf O O O Hf O O Hf O Hf O O Hf O O O O Hf O O O Hf Hf O O O Hf O Hf O Hf O O O Hf O Hf O Hf O O O Hf O O Hf O O Hf O Hf O O O Hf O O O Mg O O U O Mg O O U U O O O O O O O O O O Mg U Mg", "tags": "011101101001001000001100111100000101100011010011010001100011010011011000122121121211212112122221111211222212211222212111211221121211122122112122111111111111111111111111", "positions_angstrom": [[3.617, 1.126, 7.209], [1.572, 1.306, 10.583], [8.377, 1.258, 11.845], [8.522, 1.002, 10.274], [2.63, 7.328, 5.382], [5.996, 0.727, 13.221], [6.12, 2.929, 11.415], [6.095, 4.151, 5.619], [4.89, 10.1, 13.378], [1.507, 3.139, 6.005], [9.418, 0.23, 5.836], [1.781, 7.89, 9.831], [2.141, 4.634, 5.766], [0.182, 6.115, 5.828], [7.847, 5.482, 10.498], [10.441, 2.784, 5.673], [6.279, 2.517, 5.81], [1.749, 6.162, 6.158], [7.219, 9.412, 6.688], [8.988, 1.961, 7.759], [0.36, 1.414, 9.522], [9.377, 6.139, 13.269], [2.459, 2.173, 5.108], [8.832, 9.543, 6.789], [6.876, 5.697, 13.098], [4.163, 8.854, 10.574], [3.553, 9.353, 15.544], [0.614, 9.787, 16.346], [9.32, 8.074, 6.392], [2.61, 7.685, 8.478], [4.846, 8.746, 6.149], [6.202, 2.205, 7.408], [6.778, 5.261, 6.61], [4.432, 8.846, 14.285], [9.443, 6.507, 6.764], [1.416, 2.046, 12.038], [9.26, 8.828, 14.292], [1.699, 2.822, 7.6], [9.465, 6.393, 8.396], [7.808, 2.2, 5.358], [10.193, 6.761, 12.043], [5.751, 6.966, 10.952], [3.26, 8.761, 5.926], [10.432, 5.56, 10.889], [5.09, 1.649, 5.093], [9.194, 1.832, 6.134], [2.875, 1.779, 9.761], [0.71, 1.289, 13.312], [9.324, 9.931, 8.287], [5.292, 1.95, 12.386], [3.969, 6.852, 8.792], [2.619, 8.9, 7.403], [6.53, 4.688, 8.11], [9.257, 7.618, 10.942], [6.565, 5.719, 11.496], [3.077, 2.262, 8.236], [6.088, 8.315, 7.055], [6.265, 6.781, 6.565], [9.218, 6.259, 9.989], [8.209, 0.642, 19.143], [3.602, 1.123, 5.578], [0.95, 1.997, 14.712], [8.343, 5.433, 6.265], [1.749, 6.509, 7.766], [5.683, 7.871, 14.618], [1.878, 7.198, 15.908], [5.746, 3.326, 8.486], [9.436, 0.931, 8.946], [4.979, 7.738, 9.775], [5.972, 8.356, 8.688], [3.092, 10.142, 5.075], [4.138, 3.494, 8.336], [2.618, 0.996, 17.499], [0.271, 7.93, 21.901], [0.319, 9.681, 23.856], [4.132, 5.855, 16.597], [1.685, 9.68, 22.381], [4.263, 2.152, 19.832], [9.166, 1.133, 16.444], [6.934, 2.673, 22.4], [4.732, 8.204, 19.81], [5.523, 0.928, 21.911], [9.659, 4.88, 16.816], [4.351, 10.209, 19.19], [9.526, 4.424, 23.492], [7.186, 6.209, 20.32], [8.378, 9.677, 23.921], [7.693, 4.383, 19.481], [8.77, 3.722, 15.153], [8.045, 4.423, 22.113], [7.19, 6.078, 15.851], [6.934, 6.174, 22.399], [3.121, 9.678, 23.916], [8.38, 6.177, 23.921], [1.685, 2.679, 22.378], [6.585, 9.465, 20.267], [2.768, 6.226, 18.045], [4.107, 6.256, 19.794], [8.622, 5.897, 18.265], [6.937, 9.675, 22.395], [1.806, 9.758, 20.329], [5.9, 3.651, 15.434], [5.564, 2.673, 23.872], [5.518, 4.422, 21.913], [1.684, 6.18, 22.381], [2.8, 7.93, 22.097], [2.976, 8.163, 18.462], [8.049, 7.925, 22.108], [9.524, 7.926, 23.491], [4.489, 4.185, 19.907], [5.887, 7.834, 18.326], [5.52, 7.918, 21.912], [8.379, 2.673, 23.925], [9.526, 0.926, 23.49], [5.565, 6.171, 23.872], [2.428, 8.638, 11.509], [0.268, 4.428, 21.9], [6.094, 0.897, 19.562], [5.868, 4.389, 18.632], [0.952, 7.59, 12.602], [0.321, 2.679, 23.857], [0.828, 1.56, 16.699], [6.879, 2.673, 20.342], [4.267, 4.427, 23.493], [5.563, 9.675, 23.862], [0.834, 4.37, 19.549], [1.541, 2.572, 20.3], [2.802, 0.927, 22.095], [9.516, 3.52, 19.788], [4.267, 7.926, 23.493], [3.898, 5.224, 13.749], [1.395, 6.19, 20.268], [2.559, 0.953, 19.526], [2.798, 4.432, 22.097], [0.32, 6.177, 23.858], [9.31, 10.122, 17.891], [0.273, 0.933, 21.899], [4.268, 0.926, 23.492], [6.246, 1.341, 17.516], [0.341, 0.78, 18.634], [8.051, 0.925, 22.105], [7.777, 7.61, 18.912], [3.122, 2.678, 23.908], [3.122, 6.18, 23.913], [3.25, 8.151, 13.404], [9.746, 1.558, 20.142], [9.553, 8.567, 19.199], [6.15, 2.56, 9.859], [7.398, 2.34, 16.185], [2.802, 4.293, 18.806], [8.462, 4.427, 13.368], [5.581, 4.428, 11.403], [9.647, 1.217, 12.815], [5.222, 5.536, 14.944], [8.158, 7.548, 15.043], [0.781, 5.72, 17.877], [9.8, 6.618, 15.763], [0.431, 3.357, 17.366], [1.656, 10.295, 11.039], [7.708, 2.816, 12.032], [8.138, 3.566, 17.59], [8.129, 8.625, 16.979], [6.655, 1.145, 14.628], [1.202, 10.206, 13.625], [7.244, 0.211, 12.314], [0.803, 8.076, 19.931], [1.336, 8.602, 14.864], [3.591, 9.745, 17.398]]}, "structure_after_r2SCAN": {"cell_angstrom": [10.5, 10.5, 29.0], "elements": "O Si Si O O Si Si O O Si O O O O O O Si Si O O O O O Si O O O O O Si O O Si Si Si O O O O O Si O Si O O Si O Si O O O O O O Si Si Si O Si O Si O O O O O Si Si Si O O O O O O O Hf O O Hf Hf O Hf O Hf O O Hf O O O Hf O O Hf O Hf O O Hf O O O O Hf O O O Hf Hf O O O Hf O Hf O Hf O O O Hf O Hf O Hf O O O Hf O O Hf O O Hf O Hf O O O Hf O O O Mg O O U O Mg O O U U O O O O O O O O O O Mg U Mg", "tags": "011101101001001000001100111100000101100011010011010001100011010011011000122121121211212112122221111211222212211222212111211221121211122122112122111111111111111111111111", "positions_angstrom": [[3.617, 1.126, 7.209], [1.551, 1.348, 10.535], [8.356, 1.519, 11.798], [8.55, 1.09, 10.274], [2.63, 7.328, 5.382], [5.967, 1.062, 13.248], [6.082, 3.127, 11.337], [6.095, 4.151, 5.619], [4.842, 10.443, 13.339], [1.507, 3.139, 6.005], [9.418, 0.23, 5.836], [1.745, 7.844, 9.829], [2.141, 4.634, 5.766], [0.182, 6.115, 5.828], [7.679, 5.824, 10.401], [10.441, 2.784, 5.673], [6.279, 2.517, 5.81], [1.749, 6.162, 6.158], [7.219, 9.412, 6.688], [8.988, 1.961, 7.759], [0.373, 1.446, 9.448], [8.991, 6.79, 13.212], [2.459, 2.173, 5.108], [8.832, 9.543, 6.789], [6.685, 5.705, 12.973], [4.034, 9.037, 10.378], [3.455, 9.697, 15.448], [0.641, 10.082, 16.331], [9.32, 8.074, 6.392], [2.61, 7.685, 8.478], [4.846, 8.746, 6.149], [6.202, 2.205, 7.408], [6.778, 5.261, 6.61], [4.352, 9.182, 14.207], [9.443, 6.507, 6.764], [1.433, 2.174, 11.936], [9.181, 9.45, 14.252], [1.699, 2.822, 7.6], [9.465, 6.393, 8.396], [7.808, 2.2, 5.358], [10.01, 7.153, 12.02], [5.546, 7.187, 11.061], [3.26, 8.761, 5.926], [10.142, 5.736, 11.111], [5.09, 1.649, 5.093], [9.194, 1.832, 6.134], [2.894, 1.739, 9.746], [0.686, 1.556, 13.254], [9.324, 9.931, 8.287], [5.275, 2.316, 12.46], [3.969, 6.852, 8.792], [2.619, 8.9, 7.403], [6.53, 4.688, 8.11], [9.273, 7.912, 10.739], [6.384, 5.882, 11.388], [3.077, 2.262, 8.236], [6.088, 8.315, 7.055], [6.265, 6.781, 6.565], [9.13, 6.45, 9.97], [8.245, 1.128, 18.989], [3.602, 1.123, 5.578], [0.983, 2.364, 14.586], [8.343, 5.433, 6.265], [1.749, 6.509, 7.766], [5.624, 8.222, 14.542], [2.005, 7.501, 15.844], [5.746, 3.326, 8.486], [9.437, 0.938, 8.937], [4.901, 7.855, 9.745], [5.972, 8.356, 8.688], [3.092, 10.142, 5.075], [4.138, 3.494, 8.336], [2.643, 1.484, 17.361], [0.3, 8.411, 21.754], [0.349, 10.162, 23.709], [4.202, 6.26, 16.494], [1.715, 10.16, 22.234], [4.306, 2.631, 19.691], [9.253, 1.578, 16.296], [6.964, 3.153, 22.252], [4.726, 8.675, 19.688], [5.552, 1.408, 21.764], [9.688, 5.461, 16.686], [4.383, 10.688, 19.047], [9.555, 4.904, 23.344], [7.205, 6.686, 20.182], [8.407, 10.158, 23.774], [7.708, 4.872, 19.325], [8.811, 4.178, 14.995], [8.075, 4.903, 21.966], [7.323, 6.536, 15.666], [6.964, 6.654, 22.252], [3.15, 10.158, 23.768], [8.409, 6.658, 23.774], [1.714, 3.159, 22.231], [6.644, 9.92, 20.105], [2.782, 6.695, 17.917], [4.127, 6.732, 19.65], [8.612, 6.432, 18.113], [6.967, 10.155, 22.248], [1.847, 10.236, 20.176], [5.953, 4.045, 15.402], [5.594, 3.154, 23.725], [5.548, 4.903, 21.766], [1.713, 6.66, 22.234], [2.83, 8.41, 21.95], [2.985, 8.631, 18.343], [8.078, 8.405, 21.961], [9.554, 8.406, 23.344], [4.496, 4.668, 19.786], [5.898, 8.307, 18.207], [5.549, 8.399, 21.765], [8.408, 3.153, 23.778], [9.556, 1.407, 23.343], [5.594, 6.652, 23.725], [2.375, 8.729, 11.442], [0.298, 4.909, 21.752], [6.126, 1.38, 19.435], [5.884, 4.862, 18.518], [0.833, 7.828, 12.614], [0.351, 3.159, 23.71], [0.865, 2.095, 16.585], [6.936, 3.142, 20.191], [4.297, 4.907, 23.346], [5.593, 10.156, 23.715], [0.862, 4.852, 19.438], [1.575, 3.055, 20.153], [2.832, 1.408, 21.948], [9.542, 4.015, 19.61], [4.297, 8.406, 23.346], [3.881, 5.539, 13.765], [1.452, 6.674, 20.112], [2.602, 1.437, 19.405], [2.828, 4.912, 21.95], [0.35, 6.658, 23.71], [9.381, 10.592, 17.798], [0.303, 1.413, 21.752], [4.298, 1.406, 23.345], [6.298, 1.876, 17.399], [0.375, 1.294, 18.496], [8.081, 1.406, 21.958], [7.76, 8.129, 18.866], [3.151, 3.159, 23.761], [3.151, 6.661, 23.765], [3.202, 8.425, 13.341], [9.754, 2.057, 20.017], [9.585, 9.044, 19.071], [6.123, 2.537, 9.855], [7.492, 2.789, 16.064], [2.816, 4.771, 18.648], [8.464, 4.833, 13.2], [5.473, 4.588, 11.08], [9.615, 1.549, 12.784], [5.269, 5.908, 14.862], [8.155, 8.129, 14.98], [0.766, 6.231, 17.766], [9.95, 7.245, 15.591], [0.447, 3.888, 17.168], [1.516, 10.344, 11.034], [7.692, 3.087, 11.893], [8.193, 4.084, 17.427], [8.125, 9.131, 16.86], [6.645, 1.458, 14.646], [1.149, 10.49, 13.63], [7.192, 0.53, 12.319], [0.845, 8.554, 19.79], [1.265, 8.873, 14.868], [3.569, 10.214, 17.272]]}, "run_times": ["melt and quench of 2 cells with the learned potential PET-MAD, 64 runs (168 atoms): 2,465 to 4,937 s each on 4 vCPUs (AMD EPYC, Intel Xeon).", "r²SCAN relaxation, 128 runs (168 atoms): 427 to 2,432 s each on 16 vCPUs (AMD EPYC, Intel Xeon).", "HSE06 single point, 4 runs (168 atoms): 837 to 1,033 s each on 16 vCPUs (AMD EPYC)."]}